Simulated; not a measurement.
{"formula": "Ta2Te", "space_group": "P4/nmm", "property": "electron–phonon coupling and superconductivity", "method": {"name": "Harmonic phonons and their coupling to the electrons by linear response in PBEsol, with spin–orbit coupling, and then the isotropic Eliashberg equations, with an assumed μ* of 0.13, the conventional value (arXiv:cond-mat/9604124), which we take at the phonons' root mean square energy", "program": "dft", "known_error": "In our tests on 11 heavy superconductors it gave 0.4 to 3.4 times the measured transition temperatures, and typically 0.8 times."}, "notes": ["The mesh of phonons stands for a supercell 14 Å wide. The electrons' smearing of 0.4 eV, with which the phonons were calculated, can hide a weak charge-density wave. For the sums over the Fermi surface, the phonons and their coupling were interpolated onto a much denser mesh.", "Our own script gets the gap at 0 K, which is Δ and not 2Δ, from the isotropic transition by Mitrović's fit, the coherence length from that gap, and the penetration depth from λ and the plasma energy, as means over directions for a crystal without defects.", "It's in PBEsol since we don't run r²SCAN's linear response with spin–orbit coupling."], "caution": "Some of these results are doubtful; see the notes after them.", "structure": {"origin_choice": 2, "cell": {"a": 3.447, "c": 10.876}, "sites": [["Ta", "2c", 0.25, 0.25, 0.0704], ["Ta", "2c", 0.25, 0.25, 0.7891], ["Te", "2c", 0.25, 0.25, 0.3513]], "relaxed_in": "r²SCAN+rVV10", "starting_structure": "a calculated one, made by putting other elements into a structure from the Materials Project or the Crystallography Open Database and relaxing it with the learned potential PET-OMat"}, "values": {"electron_phonon_coupling_lambda": 0.63, "lambda_by_the_element_that_moves": {"Ta": 0.4, "Te": 0.24}, "three_lowest_branches_share_of_lambda_percent": 39, "most_strongly_coupled_share_of_the_zone_that_gives_half_of_lambda_percent": 40, "superconducting_temperature_K": 2.4, "superconducting_temperature_at_other_mu_star_K": {"0.10": 3.5, "0.16": 1.6}, "superconducting_temperature_anisotropic_K": 2.7, "superconducting_temperature_by_mcmillans_formula_K": 2.7, "superconducting_temperature_by_allen_and_dynes_formula_K": 2.8, "superconducting_gap_meV": 0.38, "gap_spread_percent": 31, "london_penetration_depth_nm": 100, "coherence_length_nm": 86, "sommerfeld_coefficient_with_phonon_enhancement_mJ_per_K2_per_mol_of_formula_units": 9.1, "states_of_both_spins_at_fermi_level_per_eV_per_atom": 0.79, "plasma_energy_eV": 2.5, "root_mean_square_fermi_speed_1e6_m_per_s": 0.25, "coupling_weighted_logarithmic_mean_phonon_energy_meV": 12, "coupling_weighted_root_mean_square_phonon_energy_meV": 14, "lambda_times_mean_square_phonon_energy_meV2": 130, "phonon_energy_below_which_half_of_lambda_lies_meV": 12, "highest_phonon_energy_meV": 23}, "ground_state": {"method": "r²SCAN+rVV10", "program": "dft", "energy_above_hull_meV_per_atom": 2, "magnetic_order": "none"}, "notes_on_the_results": {"notes": ["The values aren't for the structure given, but for the one to which it relaxes again in PBEsol without dispersion forces or spin–orbit coupling, where its volume is 1.7% smaller.", "The anisotropic transition temperature is from equations that let the gap vary over the Fermi surface, and follow the density of states away from the Fermi level. At a quarter of that temperature, the middle 90% of the states at the Fermi level have gaps of 0.35 to 0.47 meV, a spread of 31% of their mean.", "With an eighth of the points on the mesh for the Fermi surface, λ comes out within 1%, and the transition within 0.1 K. The full mesh's density of states is within 3% of the converged one. The phonons' own mesh wasn't refined. At q = (0, 0, 0.5), q = (0.5, 0, 0.5) and q = (0.5, 0.5, 0.5) in the reciprocal axes of the cell that is given, where a distortion would double the primitive cell, the phonons are merely interpolated, so an instability there could be missed."]}, "run_times": {"this_property": ["PBEsol single point (6 atoms, 100 k-points): 4 s on 4 vCPUs (Intel Xeon 6975P-C).", "PBEsol relaxation, 2 runs (6 atoms): 12 s (726 k-points, 6 steps) and 14 s (288 k-points, 7 steps) on 4 vCPUs.", "PBEsol+SOC DFPT electron–phonon coupling with its ground state, Boltzmann resistivity and Eliashberg equations (6 atoms, 128 k-points, 16-point q-mesh, 3,456-point fine k- and q-mesh): 72 min on 60 vCPUs (Intel Xeon).", "Together these used 72 vCPU-hours."]}}